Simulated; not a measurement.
{"title": "Selective deposition: MoCl₅ [molybdenum pentachloride] on a layer of the inhibitor HBpin [pinacolborane] on amorphous Al₂O₃ with 7.2 OH per nm²", "layer": {"each_molecule_binds_by": "HBpin + H* → BC₆H₁₂O₂* + H₂", "molecules_in_the_full_cell": 3, "molecules_per_nm2": 2.7, "note": "The layer is taken as given here, whether or not it would form and last at a process's temperature."}, "notation": "A star marks what is bound to the surface, and an inhibitor's group is written as its formula in square brackets.", "series": [{"series": "Selective deposition: MoCl₅ [molybdenum pentachloride] on a layer of HBpin [pinacolborane] on each surface", "what_changes": "the surface"}, {"series": "Selective deposition: each precursor on a layer of HBpin [pinacolborane] on amorphous Al₂O₃ with 7.2 OH per nm²", "what_changes": "the precursor"}, {"series": "Selective deposition: MoCl₅ [molybdenum pentachloride] on a layer of each inhibitor on amorphous Al₂O₃ with 7.2 OH per nm²", "what_changes": "the inhibitor"}], "method": {"slab": "The slab was cut from a glass that the learned potential PET-MAD-S 1.6 quenched from the melt, and that r²SCAN+rVV10 relaxed to zero stress. Its lower part is held, and carries three split water molecules. That potential placed the water, and annealed the slab, and r²SCAN+rVV10 then chose among several forms. Learned potentials proposed the layer's packing. For this record DFT relaxed all but the 52 held atoms of the slab's 171 (Al₃₆B₃C₁₈H₄₇O₆₇), in a periodic cell of 10.36 by 10.70 Å at 90° (1.11 nm²) that is 32.5 Å high. Those atoms and that height are the full layer's.", "dft": "Plane-wave PAW DFT, with a cutoff of 540 eV (around which the plane waves fade out), the Γ point alone, Gaussian smearing of 0.01 eV and a dipole correction. Each gas is one molecule in a box, at the same cutoff. Structures were converged on r²SCAN+rVV10's own forces, to 0.05 eV/Å, or at worst 0.1, unless a doubt says otherwise, by our optimiser, in which a learned potential only chooses the next point. Each energy is then a single point with a search for lower electronic states, magnetic ones included. The values in HSE06-D3(BJ), optB88-vdW and rev-vdW-DF2 are such single points on r²SCAN+rVV10's structures, and not those methods' own minima or saddles.", "search": "The structures were proposed by the potential PET-MAD (PET-MAD-S 1.6, learned from r²SCAN without spin), with D3(BJ) added. For binding, the whole precursor was dropped on the layer from up to 32 starts, and the lowest were briefly annealed with the layer. A reaction's own start counts as bound too, unless the potential's way in to it has a hump that would hinder it. A lower start behind such a hump is noted, or listed as a reaction if it binds by over 1.8 eV. Each search's energies count from the lowest, in DFT, of a few forms of the layer alone, among them any lower one that it had itself made. These reactions were searched, unless a note says otherwise: up to three sorts with the face itself, at the roomiest places that the layer leaves, and the likeliest of a few sorts of attack on the inhibitor. For each, the precursor was lowered into the layer from up to 32 starts, held with its bonds half made, and annealed. The lowest structures were climbed to saddles, or scanned along those bonds. Where the top was low, the precursor was also drawn back out by stages, to look for a higher point on its way in. DFT then converged the best path's top and its products, but didn't follow the path between them. A saddle has a negative curvature in DFT along the reacting bonds, and may have soft unstable motions besides. Where none was reached, the top is a structure that springs held, without the springs' energy, which can lie above or below the true saddle. Where the way in has a top too, the values are for the one whose free energy at 500 K is estimated to be higher, and each rate takes whichever is higher by its own method and temperature. A second learned potential also annealed some of the best structures, and its structure is used where DFT found that clearly lower. A lower pose or path, or another reaction altogether, may exist.", "states": "All of these are r²SCAN+rVV10's, unless a key names another method. An atom's number is its place in the cell, and a bonded neighbour is any atom within about 1.3 times the sum of the covalent radii, which at a saddle can be a mere contact. Energies count from the surface before the step, with any arriving gas far away. Atoms' moments are Hirshfeld's. A slab's gap and edges are those of the whole thin slab at its k-points, surface states and underside included, so they aren't the material's own. The dipole is the whole cell's, and is positive where its positive end is on top. The room above a site is the mean distance to the inhibitors' nearest heavy atom from points 1.5, 3 and 4.5 Å above it, each counted up to 6 Å. Positions are those of the precursor and the atoms that hold it, with the vacuum along +z.", "rates": "Rates are by transition-state theory, from each named method's energies on r²SCAN+rVV10's structures, with a value for each temperature. The spread is the range of the methods' logarithms. rev-vdW-DF2 and optB88-vdW are close kin, so their agreement shows little. Gases are ideal, with their translation, rigid rotation, symmetry number and spin. Calculated vibrations are r²SCAN+rVV10's harmonic ones, of the whole molecule and of the surface's light atoms that it engages. A small imaginary one counts as real, and any under 50 cm⁻¹ is raised to that. Vibrations from the clean face are r²SCAN+rVV10's harmonic ones for the same sort of state without the inhibitor, so they leave out any entropy that crowding takes. Estimated vibrations come from a rule of ours, which turns a gas's rigid motions into soft vibrations and is fitted to calculated ones, so their prefactors are only typical ones. On 919 calculated states, most of them outside that fit, it misses the free energy's thermal part by 12% on average (about 13-fold in a rate at 280 °C), and by far more with bulky ligands, so it's shifted to match a like calculated state where there is one. Every site is taken to cover 0.2 nm², to match the calculated one, to ignore its neighbours and to trap each molecule that strikes it while it's empty. Desorption follows from that by detailed balance. “At once” marks a constant over kT/h, about 10¹³ s⁻¹, where this theory fails and no spread is given. A reaction's rate is how fast an unreacted site is converted for good, if that were its only reaction. A product can fall back until its by-product leaves, or until a further step uses it up, which is assumed to take a second. Only the time that a site spends unreacted is counted, so a rate can exceed that step's. The rate includes the wait for a molecule, so it can't exceed the collisions, and methods that all reach that limit may still differ on the barrier. Tunnelling, other conformers and a weakly bound molecule's free gliding are left out, so the spread isn't the whole error. These are single steps on an ideal face, and not rates of growth. An unbonded top on the way in has a loose molecule's estimate, plus 0.14 eV at 500 K, which is the mean excess of six such tops' own vibrations on oxides."}, "known_errors": ["This method's transition states missed our check against measurements: r²SCAN+rVV10 put 18 of 19, mostly of small molecules on silicon and metals, lower against the gas than experiments do, and was off by 0.38 eV on average (76% of their mean size, or 3.7 decades in a rate at 250 °C), and rev-vdW-DF2 by 0.30 eV (59%). A second check judged r²SCAN+rVV10's mean errors by pass marks that we fixed beforehand. Its measurements are mostly of small molecules, and its desorptions mostly of weakly bound ones, near 200 K. The 55 free-energy barriers to desorption from metals were 22% off, mostly too high, which passes, but is no better than guessing one value for all (rev-vdW-DF2 was 30% off, mostly too low, and misses). Without Au and Ag r²SCAN+rVV10's error is 32%, which would miss. The 31 on bare oxides and graphite were 18% off, which passes (rev-vdW-DF2 was 29% off, and misses). The 20 prefactors of desorption were 1.5 decades off, mostly too high, which only just passes, but is no better than guessing one value for all. The 16 free-energy barriers to a first reaction on metals were 26% off, mostly too low, which misses (rev-vdW-DF2 was 26% off, mostly too low, and misses). The 14 free-energy barriers to a layer's decomposition on metals were 51% off, mostly too high, which misses, and is no better than guessing one value for all (rev-vdW-DF2 was 50% off, and misses). The worst was four times too high, in a perfect layer that left its fragments no free site, and 3 more layers gave no value. The 10 chances that a precursor reacts at a collision were 4.2 decades off, too high in 8, which misses, and is no better than guessing one value for all (rev-vdW-DF2 was 4.0 decades off, too high in 8, and misses). About half of those references are our estimates from the dose that saturates a face, whereas the calculation is for its best site. The 12 chances that H₂ or CH₄ reacts at a collision with a metal were 1.6 decades off, too high in 12, which passes (rev-vdW-DF2 was 1.0 decades off, too high in 10, and passes). The 43 full layers' densities were 27% off, which misses. On metals the outcome was right for 42 of 43 molecules that react on heating, and 18 of 27 that leave whole, which misses. Another 5 of its slowest cases hadn't ended. No rate was checked for a precursor of Mo, Ru or Hf, on a native oxide, or for any precursor on a layer.", "The layer is one packing in a small periodic cell, on an ideal slab, and a missing molecule repeats in every cell. A real layer has a range of gaps, and boundaries and dirt, and can spread aside to make room. A co-reactant can also change it, as by hydrolysing a silane's remaining ligands. So these numbers don't say whether a real film grows. No barrier in a layer has been checked against a measurement.", "Forty cases on layers were searched again, from another seed and with twice the effort. In r²SCAN+rVV10, 76 bound states moved by 0.06 eV on average (5% of the binding), and three were lower by 0.2 to 0.9 eV. 126 reactions' tops moved by 0.15 eV (13% of their mean distance from the gas's level): 12 were lower by 0.2 to 1.3 eV, and 14 higher by 0.2 to 1.0. So the fastest rate at 250 °C moved over a hundredfold on 17 of 75 faces. Both searches share their potentials and their rules for sites, and can miss the same path.", "Outside the rates, energies are electronic ones, extrapolated to no smearing, with no zero-point, thermal or entropy terms and no spin–orbit coupling. They hold for this slab and coverage, and the slab's size wasn't varied for this case.", "These are calculated steps on ideal slabs, and no forecast of whether or where a film grows, even where the methods agree. A rule that we built on such steps called 22 of 50 published cases of selective deposition rightly (44%), where always saying “no selectivity” gets 25.", "The Al₂O₃ slab isn't in its lowest form. The values here count from the slab as it was prepared, unless they say otherwise."], "doubts": ["This is one patch of 1.1 nm² of one glass, whose sites differ from each other and from other patches'."], "on_the_full_layer": {"doubts": ["Some of these results are doubtful; see the notes after them."], "the_layer_alone": {"room_above_the_roomiest_site_Å": 3.6, "gap_eV": {"r²SCAN+rVV10": 4.51, "HSE06-D3(BJ)": 5.51}, "band_edges_from_the_vacuum_eV": {"r²SCAN+rVV10": {"highest_filled": -6.01, "lowest_empty": -1.5}, "HSE06-D3(BJ)": {"highest_filled": -6.78, "lowest_empty": -1.27}}, "dipole_e_Å": 0.13}, "binding": {"value": {"quantity": "adsorption energy of the whole precursor, which is negative where it binds", "eV": {"r²SCAN+rVV10": -0.67, "HSE06-D3(BJ)": -0.79, "optB88-vdW": -0.89, "rev-vdW-DF2": -0.61}, "agreement": "The slab's 4 methods with dispersion agree on the sign, and span 0.28 eV, or 42% of r²SCAN+rVV10's value."}, "held_by": "no bond or hydrogen bond, going by distances", "shortest_distances_Å": {"its Cl to an inhibitor's H": 2.88}, "height_of_its_Mo_above_the_undisturbed_layer's_highest_heavy_atom_Å": 0.5, "bader_charge_of_the_bound_molecule_e": -0.01}, "reactions": [{"sort": "scission of its Mo–Cl bond", "equation": "MoCl₅ → MoCl₄* + Cl*"}, {"sort": "exchange of its Cl with the face's O–H", "equation": "O–H* + MoCl₅ → O–MoCl₄* + HCl"}, {"sort": "an attack across the B–O bond that anchors the inhibitor", "equation": "O–[C₆H₁₂BO₂]* + MoCl₅ → O–MoCl₄* + [C₆H₁₂BO₂]Cl"}], "rates": {"celsius": [250, 400, 550], "gas_pressure_Pa": 10, "log10_collisions_with_a_site_per_second": [4.1, 4.1, 4.0], "the_whole_molecule": {"vibrations": "estimated", "entropy_of_adsorption_J_per_mol_K_at_400_C_and_1_bar": -166, "desorption": {"log10_prefactor_per_second_at_400_C": 16.5, "arrhenius_activation_energy_eV_at_400_C": {"r²SCAN+rVV10": 0.52, "rev-vdW-DF2": 0.46, "optB88-vdW": 0.74, "HSE06-D3(BJ)": 0.65}, "log10_rate_constant_per_second": {"r²SCAN+rVV10": [11.5, 12.6, "at once"], "rev-vdW-DF2": [12.1, 13.1, "at once"], "optB88-vdW": [9.3, 11.0, 12.0], "HSE06-D3(BJ)": [10.3, 11.7, 12.6], "spread": [2.8, 2.1, null]}}, "log10_share_of_sites_taken_if_it_did_not_react": {"r²SCAN+rVV10": [-7.3, -8.5, -9.3], "rev-vdW-DF2": [-7.9, -9.0, -9.7], "optB88-vdW": [-5.2, -6.9, -7.9], "HSE06-D3(BJ)": [-6.1, -7.6, -8.5], "spread": [2.7, 2.1, 1.8]}}, "reactions": [{"equation": "MoCl₅ → MoCl₄* + Cl*"}, {"equation": "O–H* + MoCl₅ → O–MoCl₄* + HCl"}, {"equation": "O–[C₆H₁₂BO₂]* + MoCl₅ → O–MoCl₄* + [C₆H₁₂BO₂]Cl, where the inhibitor's group is in square brackets", "vibrations": "estimated", "over_its_transition_state_from_the_bound_molecule": {"log10_prefactor_per_second_at_400_C": 10.4, "log10_rate_constant_per_second": {"r²SCAN+rVV10": [-14.4, -8.9, -5.4], "rev-vdW-DF2": [-16.5, -10.5, -6.7], "optB88-vdW": [-15.8, -10.0, -6.2], "HSE06-D3(BJ)": [-15.5, -9.8, -6.1], "spread": [2.1, 1.6, 1.3]}}, "log10_rate_per_site_per_second_if_it_were_the_only_reaction": {"r²SCAN+rVV10": [-21.7, -17.4, -14.7], "rev-vdW-DF2": [-24.4, -19.5, -16.4], "optB88-vdW": [-21.0, -16.8, -14.2], "HSE06-D3(BJ)": [-21.6, -17.4, -14.6], "spread": [3.4, 2.7, 2.2]}}]}, "notes_on_the_results": {"doubts": ["D3's coefficients for Mo switch near these structures, by a step of about 0.12 eV for each such atom, so HSE06-D3(BJ)'s values are less sure."]}}, "on_the_layer_with_one_molecule_missing": {"the_layer_alone": {"room_above_the_roomiest_site_Å": 3.9, "gap_eV": {"r²SCAN+rVV10": 4.67, "HSE06-D3(BJ)": 5.74}, "band_edges_from_the_vacuum_eV": {"r²SCAN+rVV10": {"highest_filled": -6.28, "lowest_empty": -1.61}, "HSE06-D3(BJ)": {"highest_filled": -7.12, "lowest_empty": -1.39}}, "dipole_e_Å": 0.07}, "binding": {"doubts": ["Some of these results are doubtful; see the notes after them."], "value": {"quantity": "adsorption energy of the whole precursor, which is negative where it binds", "eV": {"r²SCAN+rVV10": -1.4, "HSE06-D3(BJ)": -1.47, "optB88-vdW": -1.4, "rev-vdW-DF2": -1.07}, "agreement": "The slab's 4 methods with dispersion agree on the sign, and span 0.40 eV, or 29% of r²SCAN+rVV10's value."}, "held_by": "bonding of its Mo to the face's O and hydrogen bonding of its Cl to the face's H", "shortest_distances_Å": {"its Cl to the face's H": 2.44, "its Mo to the face's O": 2.24}, "height_of_its_Mo_above_the_undisturbed_layer's_highest_heavy_atom_Å": -1.3, "bader_charge_of_the_bound_molecule_e": -0.14, "changes_among_the_surface's_own_bonds": "O69–H107 formed, and O79–H107 parted", "notes_on_the_results": {"doubts": ["A proton of the surface has already moved in the bound state, from which no path was searched, so a barrier from it is an upper limit, and a rate that waits on it a lower one."]}}, "reactions": [{"sort": "scission of its Mo–Cl bond", "equation": "MoCl₅ → MoCl₄* + Cl*"}, {"sort": "exchange of its Cl with the face's O–H", "equation": "O–H* + MoCl₅ → O–MoCl₄* + HCl"}, {"sort": "an attack across the B–O bond that anchors the inhibitor", "equation": "O–[C₆H₁₂BO₂]* + MoCl₅ → O–MoCl₄* + [C₆H₁₂BO₂]Cl", "outcome": "DFT converged a saddle. On the way in between the inhibitors, the potential found no hump that lay above both its own top of the reaction and a level 1.1 eV under the gas.", "doubts": ["Some of these results are doubtful; see the notes after them."], "values": [{"quantity": "energy of the saddle, from the layer and the gas apart", "eV": {"r²SCAN+rVV10": -0.32, "HSE06-D3(BJ)": -0.47, "optB88-vdW": -0.42, "rev-vdW-DF2": -0.13}, "agreement": "The slab's 4 methods with dispersion agree on the sign, and span 0.34 eV, or 106% of r²SCAN+rVV10's value."}, {"quantity": "barrier, from the bound precursor to the saddle", "eV": {"r²SCAN+rVV10": 1.07, "HSE06-D3(BJ)": 1.0, "optB88-vdW": 0.98, "rev-vdW-DF2": 0.94}, "agreement": "The slab's 4 methods with dispersion span 0.13 eV, or 12% of r²SCAN+rVV10's value."}, {"quantity": "reaction energy with all the products on the surface, from the layer and the gas apart", "eV": {"r²SCAN+rVV10": -0.68, "HSE06-D3(BJ)": -0.84, "optB88-vdW": -0.76, "rev-vdW-DF2": -0.46}, "agreement": "The slab's 4 methods with dispersion agree on the sign, and span 0.38 eV, or 56% of r²SCAN+rVV10's value."}, {"quantity": "reaction energy with its last product in the gas, from the layer and the gas apart", "eV": {"r²SCAN+rVV10": -0.09, "HSE06-D3(BJ)": -0.37, "optB88-vdW": -0.01, "rev-vdW-DF2": -0.06}, "agreement": "The slab's 4 methods with dispersion agree on the sign, and span 0.36 eV, about a value near zero."}], "states": [{"state": "the reaction's top", "energy_eV": -0.32, "lengths_Å": {"B110–Cl153": 1.79, "Mo152–O108": 1.8, "B110–O108": 2.01, "Mo152–Cl153": 3.91}, "height_of_its_Mo_above_the_undisturbed_layer's_highest_heavy_atom_Å": -2.4, "bonded_neighbours_Å": {"O108": "Mo152 1.80, Al73 2.13", "B110": "O111 1.37, O118 1.40, Cl153 1.79", "Mo152": "O108 1.80, O118 2.32, Cl154 2.26, Cl155 2.32, Cl156 2.33, Cl157 2.40", "Cl153": "B110 1.79"}, "bader_charges_e": {"O108": -1.11, "B110": 2.31, "Mo152": 2.26, "Cl153": -0.73}, "moments_muB": {"cell": 1.0, "Mo152": 0.8}, "gap_eV": {"r²SCAN+rVV10": 1.21, "HSE06-D3(BJ)": 2.42}, "dipole_e_Å": -0.14}, {"state": "the products on the surface", "energy_eV": -0.68, "lengths_Å": {"B110–Cl153": 1.75, "Mo152–O108": 1.74, "B110–O108": 3.09, "Mo152–Cl153": 3.85}, "height_of_its_Mo_above_the_undisturbed_layer's_highest_heavy_atom_Å": -2.5, "bonded_neighbours_Å": {"O108": "Mo152 1.74, Al73 1.95", "B110": "O111 1.35, O118 1.38, Cl153 1.75", "Mo152": "O108 1.74, O118 2.42, Cl154 2.27, Cl156 2.33, Cl155 2.36, Cl157 2.43", "Cl153": "B110 1.75"}, "bader_charges_e": {"O108": -1.03, "B110": 2.32, "Mo152": 2.29, "Cl153": -0.73}, "moments_muB": {"cell": 1.0, "Mo152": 0.81}, "gap_eV": {"r²SCAN+rVV10": 1.37, "HSE06-D3(BJ)": 2.59}, "dipole_e_Å": -0.01}, {"state": "the surface without what leaves", "energy_eV": -0.09, "lengths_Å": {"Mo152–O108": 1.71}, "height_of_its_Mo_above_the_undisturbed_layer's_highest_heavy_atom_Å": -2.4, "bonded_neighbours_Å": {"O108": "Mo152 1.71, Al73 1.96", "Mo152": "O108 1.71, Cl154 2.27, Cl156 2.30, Cl155 2.31, Cl157 2.41"}, "bader_charges_e": {"O108": -1.01, "Mo152": 2.22}, "moments_muB": {"cell": 1.0, "Mo152": 0.79}, "gap_eV": {"r²SCAN+rVV10": 1.36, "HSE06-D3(BJ)": 2.63}, "dipole_e_Å": -0.66}], "positions_Å": {"the reaction's top": "Al73 2.86 8.31 14.90; O108 3.03 8.27 17.02; B110 1.69 9.34 18.08; O111 0.44 8.79 17.98; O118 2.33 8.94 19.27; Mo152 4.20 7.93 18.35; Cl153 1.93 10.93 17.30; Cl154 6.13 7.01 17.61; Cl155 4.87 8.16 20.56; Cl156 3.49 5.74 18.72; Cl157 5.18 10.08 17.96"}, "notes_on_the_results": {"doubts": ["Its saddle wasn't followed down to the reactants and the products."]}}], "rates": {"celsius": [250, 400, 550], "gas_pressure_Pa": 10, "log10_collisions_with_a_site_per_second": [4.1, 4.1, 4.0], "the_whole_molecule": {"vibrations": "estimated", "entropy_of_adsorption_J_per_mol_K_at_400_C_and_1_bar": -214, "desorption": {"log10_prefactor_per_second_at_400_C": 19.0, "arrhenius_activation_energy_eV_at_400_C": {"r²SCAN+rVV10": 1.35, "rev-vdW-DF2": 1.02, "optB88-vdW": 1.35, "HSE06-D3(BJ)": 1.42}, "log10_rate_constant_per_second": {"r²SCAN+rVV10": [6.0, 8.9, 10.8], "rev-vdW-DF2": [9.1, 11.4, 12.8], "optB88-vdW": [6.0, 8.9, 10.7], "HSE06-D3(BJ)": [5.3, 8.4, 10.3], "spread": [3.8, 3.0, 2.5]}}, "log10_share_of_sites_taken_if_it_did_not_react": {"r²SCAN+rVV10": [-1.9, -4.8, -6.7], "rev-vdW-DF2": [-5.0, -7.3, -8.7], "optB88-vdW": [-1.8, -4.8, -6.7], "HSE06-D3(BJ)": [-1.2, -4.3, -6.3], "spread": [3.8, 3.0, 2.4]}}, "reactions": [{"equation": "MoCl₅ → MoCl₄* + Cl*"}, {"equation": "O–H* + MoCl₅ → O–MoCl₄* + HCl"}, {"equation": "O–[C₆H₁₂BO₂]* + MoCl₅ → O–MoCl₄* + [C₆H₁₂BO₂]Cl, where the inhibitor's group is in square brackets", "vibrations": "calculated and estimated", "over_its_transition_state_from_the_bound_molecule": {"log10_prefactor_per_second_at_400_C": 14.0, "arrhenius_activation_energy_eV_at_400_C": {"r²SCAN+rVV10": 1.14, "rev-vdW-DF2": 1.01, "optB88-vdW": 1.05, "HSE06-D3(BJ)": 1.07}, "log10_rate_constant_per_second": {"r²SCAN+rVV10": [3.0, 5.5, 7.0], "rev-vdW-DF2": [4.3, 6.5, 7.8], "optB88-vdW": [3.9, 6.1, 7.6], "HSE06-D3(BJ)": [3.8, 6.0, 7.5], "spread": [1.3, 1.0, 0.8]}}, "log10_reverse_rate_constant_per_second": {"r²SCAN+rVV10": [9.3, 10.1, 10.7], "rev-vdW-DF2": [9.4, 10.3, 10.8], "optB88-vdW": [9.3, 10.2, 10.8], "HSE06-D3(BJ)": [9.0, 9.9, 10.6], "spread": [0.4, 0.4, 0.2]}, "desorption_of_its_by_product": "at once", "log10_chance_that_a_colliding_molecule_reacts_before_it_leaves": {"r²SCAN+rVV10": [-3.0, -3.5, -3.7], "rev-vdW-DF2": [-4.8, -4.9, -4.9], "optB88-vdW": [-2.1, -2.8, -3.1], "HSE06-D3(BJ)": [-1.6, -2.4, -2.8], "spread": [3.2, 2.5, 2.1]}, "log10_rate_per_site_per_second_if_it_were_the_only_reaction": {"r²SCAN+rVV10": [1.2, 0.6, 0.3], "rev-vdW-DF2": [-0.7, -0.8, -0.9], "optB88-vdW": [2.1, 1.3, 0.9], "HSE06-D3(BJ)": [2.5, 1.7, 1.2], "spread": [3.2, 2.5, 2.1]}}]}}, "run_times": ["annealing of the layer with the learned potential PET-MAD and D3(BJ), 2 runs (151 to 171 atoms): 405 to 429 s each on 16 vCPUs (AMD EPYC, Intel Xeon).", "search for the precursor's poses on the layer with the learned potential PET-MAD and D3(BJ), 2 runs (157 to 177 atoms): 1,117 to 1,200 s each on 16 vCPUs (AMD EPYC).", "search for the precursor's reaction in the layer with the learned potential PET-MAD and D3(BJ), 6 runs (157 to 177 atoms): 2,980 to 4,050 s each on 16 vCPUs (AMD EPYC, Intel Xeon).", "r²SCAN+rVV10 relaxation of a molecule in the DFT code, with the learned potential PET-MAD choosing the steps, 4 runs (2 to 22 atoms): 15 to 104 s each on 8 vCPUs (AMD EPYC, Intel Xeon).", "r²SCAN+rVV10 single point of a molecule in the DFT code, with a search for lower electronic states, 4 runs (2 to 22 atoms): 16 to 125 s each on 8 vCPUs (AMD EPYC, Intel Xeon).", "r²SCAN+rVV10 relaxation, with the learned potential PET-MAD choosing the steps, 22 runs (135 to 177 atoms): 25 to 710 s each on 16 vCPUs (AMD EPYC, Intel Xeon).", "anneals by molecular dynamics, and relaxations with a learned potential, and not DFT, 10 runs (157 to 177 atoms): 87 to 155 s each on one shared H100.", "r²SCAN+rVV10 single point, with a search for lower electronic states, 22 runs (135 to 177 atoms): 90 to 451 s each on 16 vCPUs (AMD EPYC, Intel Xeon).", "r²SCAN+rVV10 held relaxation, with the learned potential PET-MAD choosing the steps, 2 runs (177 atoms): 144 to 526 s each on 16 vCPUs (AMD EPYC, Intel Xeon).", "r²SCAN+rVV10 search for a saddle in the DFT code, with the learned potential PET-MAD choosing the steps, 6 runs (157 to 177 atoms): 276 to 776 s each on 16 vCPUs (AMD EPYC, Intel Xeon).", "rev-vdW-DF2 single point, with a search for lower electronic states, 3 runs (151 to 171 atoms): 122 to 155 s each on 16 vCPUs (Intel Xeon).", "optB88-vdW single point, with a search for lower electronic states, 3 runs (151 to 171 atoms): 94 to 139 s each on 16 vCPUs (Intel Xeon).", "HSE06-D3(BJ) single point, with a search for lower electronic states, 3 runs (151 to 171 atoms): 233 to 678 s each on 16 vCPUs (Intel Xeon).", "rev-vdW-DF2 single point of a molecule in the DFT code, with a search for lower electronic states, 4 runs (2 to 22 atoms): 15 to 73 s each on 8 vCPUs (AMD EPYC, Intel Xeon).", "optB88-vdW single point of a molecule in the DFT code, with a search for lower electronic states, 4 runs (2 to 22 atoms): 11 to 80 s each on 8 vCPUs (AMD EPYC, Intel Xeon).", "HSE06-D3(BJ) single point of a molecule in the DFT code, with a search for lower electronic states (6 atoms): 16 s on one H200.", "HSE06-D3(BJ) single point of a molecule in the DFT code, with a search for lower electronic states (2 atoms): 14 s on 8 vCPUs (AMD EPYC).", "HSE06-D3(BJ) single point of a molecule in the DFT code, with a search for lower electronic states, 2 runs (22 atoms): 53 to 72 s each on 16 vCPUs (Intel Xeon).", "rev-vdW-DF2 single points on 10 structures in the DFT code, with a search for lower electronic states (177 atoms): 2,373 s on 16 vCPUs (Intel Xeon).", "optB88-vdW single points on 10 structures in the DFT code, with a search for lower electronic states (177 atoms): 1,932 s on 16 vCPUs (Intel Xeon).", "HSE06-D3(BJ) single points on 10 structures in the DFT code, with a search for lower electronic states (177 atoms): 9,074 s on 16 vCPUs (Intel Xeon).", "r²SCAN+rVV10 force constants by finite differences in the DFT code, 6 runs (151 to 177 atoms): 359 to 2,429 s each on 16 vCPUs (AMD EPYC, Intel Xeon).", "r²SCAN+rVV10 force constants by finite differences in the DFT code (6 atoms): 446 s on 8 vCPUs (AMD EPYC).", "rev-vdW-DF2 single points on 9 structures in the DFT code, with a search for lower electronic states (157 atoms): 1,244 s on 16 vCPUs (Intel Xeon).", "optB88-vdW single points on 9 structures in the DFT code, with a search for lower electronic states (157 atoms): 1,822 s on 16 vCPUs (Intel Xeon).", "HSE06-D3(BJ) single points on 9 structures in the DFT code, with a search for lower electronic states (157 atoms): 6,247 s on 16 vCPUs (Intel Xeon)."]}